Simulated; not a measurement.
{"formula": "TeO2", "space_group": "P4_12_12", "property": "elastic stiffness", "method": {"name": "r²SCAN, from the stresses under strains of about 1% with the atoms relaxed, at 0 K", "program": "dft", "known_error": "In our tests of r²SCAN on semiconductors and insulators without moments, the bulk modulus was typically 6% from the measured one (167 crystals), and the shear modulus 4%, mostly too high (57)."}, "notes": ["The constants are the independent ones, in Voigt's notation, with x along a and y in the plane of a and b.", "The first three moduli are a polycrystal's, as Hill's means of Reuss's and Voigt's bounds, and they give the sound speeds and the Debye temperature. The hydrostatic bulk modulus is a single crystal's, in the limit of zero pressure. The minimum conductivity is Cahill's estimate of what vibrations alone would carry in the same solid fully disordered, at high temperature, and isn't the crystal's.", "An elastically stable crystal can still have unstable vibrations.", "The values leave out spin–orbit coupling.", "The remaining notes are on the crystal's structure and ground state.", "The gap in r²SCAN is typically 20 to 30% too narrow, by our tests."], "caution": "Some of these results are doubtful; see the notes after them.", "structure": {"cell": {"a": 4.845, "c": 7.7}, "sites": [["Te", "4a", 0.0299, 0.0299, 0], ["O", "8b", 0.1392, 0.2618, 0.1841]], "relaxed_in": "r²SCAN", "starting_structure": "a measured one from the Crystallography Open Database"}, "values": {"bulk_modulus_GPa": 40.0, "shear_modulus_GPa": 20.4, "young_modulus_GPa": 52.2, "poisson_ratio": 0.28, "elastically_stable": true, "elastic_constants_GPa": {"C11": 52.1, "C12": 46.4, "C13": 18.4, "C33": 89.7, "C44": 26.6, "C66": 60.7}, "density_g_per_cm3": 5.86, "hydrostatic_bulk_modulus_GPa": 39.9, "bulk_modulus_bounds_GPa": [39.9, 40.0], "shear_modulus_bounds_GPa": [10.5, 30.2], "universal_anisotropy_index": 9.3, "bulk_over_shear_modulus": 1.96, "young_moduli_along_x_y_z_GPa": [10.7, 10.7, 82.8], "linear_compressibilities_along_x_y_z_per_TPa": [8.74, 8.74, 7.56], "longitudinal_sound_speed_km_per_s": 3.38, "transverse_sound_speed_km_per_s": 1.86, "mean_sound_speed_km_per_s": 2.08, "debye_temperature_K": 250, "minimum_lattice_thermal_conductivity_W_per_m_K": 0.65}, "measured": ["The measured bulk modulus is 45.3 GPa, at 303 K, by resonant ultrasound spectroscopy, on a single crystal (Ogi et al., Physical Review B, 2004).", "The measured hardness is 3.96 GPa, a Vickers hardness, under 0.049 N, by microindentation, on a single crystal (Han et al., arXiv:2403.00495, 2024).", "The measured Debye temperature is 235 K, from elastic constants near 0 K, on a single crystal (Ledbetter et al., Journal of Applied Physics, 2004).", "The measured elastic constants are C₁₁ = 55.8 GPa, C₁₂ = 51.1 GPa, C₁₃ = 22.9 GPa, C₃₃ = 106.6 GPa, C₄₄ = 26.6 GPa and C₆₆ = 65.8 GPa, at 303 K, by resonant ultrasound spectroscopy, on a single crystal (Ogi et al., Physical Review B, 2004).", "Crystals usually soften as they warm, so a modulus that is measured at room temperature tends to lie below the true one at 0 K.", "A hardness depends on the load, and on the sample's defects and grain size.", "Measured: C11 56 GPa (paratellurite, single crystal, constant electric field).", "Measured: C11 55.7 GPa (tetragonal, single crystal, 298 K).", "Measured: C11 53.2 GPa (paratellurite, 298 K).", "Measured: C12 48.6 GPa (paratellurite, 298 K).", "Measured: C12 51 GPa (paratellurite, single crystal, constant electric field).", "Measured: C12 51 GPa (tetragonal, single crystal).", "Measured: C13 21.8 GPa (tetragonal, single crystal, 298 K).", "Measured: C13 21.2 GPa.", "Measured: C33 106 GPa (tetragonal, single crystal).", "Measured: C33 108.5 GPa (paratellurite, 298 K).", "Measured: C44 27 GPa (paratellurite, single crystal).", "Measured: C44 26.7 GPa (paratellurite).", "Measured: C44 26.5 GPa (tetragonal 422, single crystal).", "Measured: C66 66.8 GPa (paratellurite, single crystal).", "Measured: C66 66.14 GPa (tetragonal, single crystal, 298 K).", "Measured: Debye temperature 232 K (tetragonal, single crystal, from elastic constants extrapolated to 0 K, ultrasonic elastic constants).", "Measured: Debye temperature 231.9 K (single crystal, 303 K, from elastic constants, resonant ultrasound elastic constants).", "Measured: Poisson's ratio 0.314 (tetragonal, 298 K, Hill average from single-crystal constants, ultrasonic pulse).", "Measured: Poisson's ratio 0.303 (tetragonal, 293 K, Hill average from single-crystal constants, ultrasonic pulse).", "Measured: Young's modulus 45 GPa.", "Measured: bulk modulus 48.7 GPa (single crystal, resonant ultrasound down to 10 K).", "Measured: bulk modulus 46.75 GPa (tetragonal, 298 K, isothermal, Hill average from single-crystal constants, ultrasonic pulse).", "Measured: density 6 g/cm³ (paratellurite, 293 K).", "Measured: density 5990 kg/m³ (tetragonal 422).", "Measured: longitudinal speed of sound 3.512 km/s (tetragonal, 298 K, Hill average from single-crystal constants, ultrasonic pulse).", "Measured: longitudinal speed of sound 3.472 km/s (tetragonal, 293 K, Hill average from single-crystal constants, ultrasonic pulse).", "Measured: mean speed of sound 1.907 km/s (single crystal, 303 K).", "Measured: shear modulus 20.4 GPa (paratellurite, 298 K, isotropic average).", "Measured: shear modulus 18.99 GPa (tetragonal, 298 K, Hill average from single-crystal constants, ultrasonic pulse).", "Measured: shear modulus 20.15 GPa (tetragonal, 298 K, Hill average from single-crystal constants, ultrasonic pulse).", "Measured: transverse speed of sound 0.617 km/s (slow shear wave)."], "ground_state": {"method": "r²SCAN", "program": "dft", "energy_above_hull_meV_per_atom": 0, "magnetic_order": "none"}, "notes_on_the_results": {"notes": ["The crystal is so anisotropic that its polycrystal's shear modulus, and what follows from that, is only a rough guide."]}, "run_times": {"this_property": ["r²SCAN relaxation in a fixed cell for the elastic constants, 2 runs (12 atoms, 100 k-points, 7 steps): 23 to 45 s each on 16 vCPUs.", "r²SCAN relaxation in a fixed cell for the elastic constants, 3 runs (12 atoms, 100 k-points): from 14 s (3 steps) to 32 s (5 steps) on 4 vCPUs (AMD EPYC), summing to 78 s.", "Together these used 23 vCPU-minutes."]}}